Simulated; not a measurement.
{"formula": "SrLaCuSe2S", "space_group": "Cmcm", "property": "electric field gradients and quadrupole couplings", "method": {"name": "r²SCAN+rVV10", "program": "dft", "known_error": "In our tests on 74 crystals, 83 quadrupole couplings of various elements lay typically 10% from the measured ones, and within 25% four times in five, though small ones can be far off."}, "notes": ["The gradients are for atoms at rest. Vzz is the tensor's principal value of largest size. A coupling is the size of eQVzz/h, for the isotope's tabulated quadrupole moment Q (Stone, IAEA, INDC(NDS)-0833, 2021).", "The remaining notes are on the crystal's structure and ground state.", "r²SCAN+rVV10 puts Cu's and Ag's filled d levels too high, so such a compound's gap is typically 0.6 to 1.1 eV too narrow, and can close."], "values": {"sites": {"Sr": {"Vzz_1e21_V_per_m2": -2.96, "asymmetry": 0.75, "isotope": "87Sr", "quadrupole_coupling_size_MHz": 21.8, "highest_NQR_line_MHz": 3.47}, "La": {"Vzz_1e21_V_per_m2": -3.13, "asymmetry": 0.65, "isotope": "139La", "quadrupole_coupling_size_MHz": 15.6, "highest_NQR_line_MHz": 3.2}, "Cu": {"Vzz_1e21_V_per_m2": -0.81, "asymmetry": 0.2, "Vzz_axis": "along c", "isotope": "63Cu", "quadrupole_coupling_size_MHz": 4.33, "highest_NQR_line_MHz": 2.18}, "Se": {"Vzz_1e21_V_per_m2": 11.6, "asymmetry": 0.28}, "S": {"Vzz_1e21_V_per_m2": 6.37, "asymmetry": 0.73, "isotope": "33S", "quadrupole_coupling_size_MHz": 10.7, "highest_NQR_line_MHz": 5.8}}}, "structure": {"cell": {"a": 4.136, "b": 13.277, "c": 10.838}, "sites": [["Sr", "4c", 0, 0.2622, 0.25], ["La", "4a", 0, 0, 0], ["Cu", "4c", 0, 0.5279, 0.25], ["Se", "8f", 0, 0.3523, 0.5773], ["S", "4c", 0, 0.9292, 0.25]], "relaxed_in": "r²SCAN+rVV10", "starting_structure": "a calculated one from the Open Quantum Materials Database"}, "ground_state": {"method": "r²SCAN+rVV10", "program": "dft", "energy_above_hull_meV_per_atom": 30, "magnetic_order": "none"}, "notes_on_the_results": {"notes": ["By Löwdin's projections, Cu's d orbitals hold 9.78 electrons, and dxy + dx²−y² − (dxz + dyz)/2 − dz² is +0.02, with z along the axis of Vzz. These counts move charge from anions to cations, so they compare only between sites with like neighbours, and to about 0.03 electron. A positive imbalance makes Vzz more positive, but uneven p orbitals, which aren't counted, often outweigh it."]}, "run_times": {"this_property": ["r²SCAN+rVV10 single point with electric field gradients (12 atoms, 144 k-points): 29 s on 4 vCPUs (AMD EPYC).", "r²SCAN+rVV10 single point (12 atoms, 144 k-points): 43 s on 4 vCPUs (AMD EPYC).", "Together these used 4.8 vCPU-minutes."]}}